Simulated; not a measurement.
{"series": "Core levels after a step on α-cristobalite SiO₂(101) with 4.9 single silanols per nm²: a precursor of Mo binds at O–H and loses NMe₂ as HNMe₂", "what_changes": "the rest of the precursor", "about": "These values are gathered from the members' own records, and the series may have further members that aren't given here. A pair of members is compared in the methods that have both. The methods disagree on it if two put it in opposite orders, each by more than any stated margin, and it's otherwise too close to tell if one is within that margin. Signs are counted likewise. A percentage is null where the mean size is within the margin. Agreement between methods doesn't show that they're right.", "quantities": [{"quantity": "Mo 3d5/2 binding energy from the clean face's vacuum level, in eV", "methods_and_checks": ["Plane-wave PAW DFT in VASP 6.6.1, as the difference of total energies with and without a core hole, corrected on a surface for the hole's periodic images. Each functional takes the same structure, which r²SCAN+rVV10 in our DFT code relaxed, mostly from a learned potential's proposal. Each element's binding energies are tied to one measured line, so the functionals' agreement on their size shows little, and it's their changes between members that test them. The runs have a frozen core, and on our test molecules r²SCAN's 2p shifts of Al, Si, P and S were on average 6 to 7% larger than all-electron PySCF's, by up to 0.6 eV, and some metals' were off by as large a share or more. A small shift whose initial- and final-state parts nearly cancel can be off by a larger one. A member with unlike atoms of an element gives the sort that its note names. Unless the quantity names an element, that atom can be of another element from one member to the next, as the one that binds comes first. Outside metals each face has its own zero, its vacuum level, so a change of binding energy between faces includes that of their potentials, and spectra wouldn't show it as it stands. Members can differ in their site and coverage, and their own records have the known errors."], "members": [{"member": "Mo(NMe₂)₄", "note": "3d5/2 of Mo in C6H18MoN3, bonded to 3 N, and to O of the surface; its sort is unchecked against measurements", "r²SCAN": 234.58, "HSE06": 235.12, "PBEsol": 234.29}, {"member": "Mo(NtBu)₂(NMe₂)₂", "note": "3d5/2 of Mo in C10H24MoN3, bonded to 3 N, and to O of the surface; its sort is unchecked against measurements", "r²SCAN": 236.14, "HSE06": 236.74, "PBEsol": 235.76}], "agreement": {"margin": 0.1, "all methods": {"on_each_member's_sign": {"agree": 2, "disagree": 0}, "on_each_pair's_order": {"agree": 1, "disagree": 0}}, "HSE06 against r²SCAN": {"on_each_member's_sign": {"agree": 2, "disagree": 0}, "on_each_pair's_order": {"agree": 1, "disagree": 0}, "mean_difference": 0.57, "mean_absolute_difference_as_percent_of_the_mean_size": 0.2, "mean_absolute_difference_in_changes_between_members_as_percent_of_their_mean_size": 3.8}, "PBEsol against r²SCAN": {"on_each_member's_sign": {"agree": 2, "disagree": 0}, "on_each_pair's_order": {"agree": 1, "disagree": 0}, "mean_difference": -0.335, "mean_absolute_difference_as_percent_of_the_mean_size": 0.1, "mean_absolute_difference_in_changes_between_members_as_percent_of_their_mean_size": 5.8}}}, {"quantity": "N 1s binding energy from the clean face's vacuum level, in eV", "methods_and_checks": ["Plane-wave PAW DFT in VASP 6.6.1, as the difference of total energies with and without a core hole, corrected on a surface for the hole's periodic images. Each functional takes the same structure, which r²SCAN+rVV10 in our DFT code relaxed, mostly from a learned potential's proposal. Each element's binding energies are tied to one measured line, so the functionals' agreement on their size shows little, and it's their changes between members that test them. The runs have a frozen core, and on our test molecules r²SCAN's 2p shifts of Al, Si, P and S were on average 6 to 7% larger than all-electron PySCF's, by up to 0.6 eV, and some metals' were off by as large a share or more. A small shift whose initial- and final-state parts nearly cancel can be off by a larger one. A member with unlike atoms of an element gives the sort that its note names. Unless the quantity names an element, that atom can be of another element from one member to the next, as the one that binds comes first. Outside metals each face has its own zero, its vacuum level, so a change of binding energy between faces includes that of their potentials, and spectra wouldn't show it as it stands. Members can differ in their site and coverage, and their own records have the known errors."], "members": [{"member": "Mo(NMe₂)₄", "note": "1s of N in C6H18MoN3, bonded to 2 C and Mo; its sort is unchecked against measurements", "r²SCAN": 403.81, "HSE06": 403.87, "PBEsol": 403.98}, {"member": "Mo(NtBu)₂(NMe₂)₂", "note": "1s of N in C10H24MoN3, bonded to C and Mo; its sort is unchecked against measurements", "r²SCAN": 402.78, "HSE06": 402.9, "PBEsol": 402.97}], "agreement": {"margin": 0.1, "all methods": {"on_each_member's_sign": {"agree": 2, "disagree": 0}, "on_each_pair's_order": {"agree": 1, "disagree": 0}}, "HSE06 against r²SCAN": {"on_each_member's_sign": {"agree": 2, "disagree": 0}, "on_each_pair's_order": {"agree": 1, "disagree": 0}, "mean_difference": 0.09, "mean_absolute_difference_as_percent_of_the_mean_size": 0.0, "mean_absolute_difference_in_changes_between_members_as_percent_of_their_mean_size": 5.8}, "PBEsol against r²SCAN": {"on_each_member's_sign": {"agree": 2, "disagree": 0}, "on_each_pair's_order": {"agree": 1, "disagree": 0}, "mean_difference": 0.18, "mean_absolute_difference_as_percent_of_the_mean_size": 0.0, "mean_absolute_difference_in_changes_between_members_as_percent_of_their_mean_size": 1.9}}}, {"quantity": "C 1s binding energy from the clean face's vacuum level, in eV", "methods_and_checks": ["Plane-wave PAW DFT in VASP 6.6.1, as the difference of total energies with and without a core hole, corrected on a surface for the hole's periodic images. Each functional takes the same structure, which r²SCAN+rVV10 in our DFT code relaxed, mostly from a learned potential's proposal. Each element's binding energies are tied to one measured line, so the functionals' agreement on their size shows little, and it's their changes between members that test them. The runs have a frozen core, and on our test molecules r²SCAN's 2p shifts of Al, Si, P and S were on average 6 to 7% larger than all-electron PySCF's, by up to 0.6 eV, and some metals' were off by as large a share or more. A small shift whose initial- and final-state parts nearly cancel can be off by a larger one. A member with unlike atoms of an element gives the sort that its note names. Unless the quantity names an element, that atom can be of another element from one member to the next, as the one that binds comes first. Outside metals each face has its own zero, its vacuum level, so a change of binding energy between faces includes that of their potentials, and spectra wouldn't show it as it stands. Members can differ in their site and coverage, and their own records have the known errors."], "members": [{"member": "Mo(NMe₂)₄", "note": "1s of C in C6H18MoN3, bonded to 3 H and N; its sort is unchecked against measurements", "r²SCAN": 290.95, "HSE06": 291.01, "PBEsol": 290.9}, {"member": "Mo(NtBu)₂(NMe₂)₂", "note": "1s of C in C10H24MoN3, bonded to 3 H and N; its sort is unchecked against measurements", "r²SCAN": 291.23, "HSE06": 291.25, "PBEsol": 291.18}], "agreement": {"margin": 0.1, "all methods": {"on_each_member's_sign": {"agree": 2, "disagree": 0}, "on_each_pair's_order": {"agree": 1, "disagree": 0}}, "HSE06 against r²SCAN": {"on_each_member's_sign": {"agree": 2, "disagree": 0}, "on_each_pair's_order": {"agree": 1, "disagree": 0}, "mean_difference": 0.04, "mean_absolute_difference_as_percent_of_the_mean_size": 0.0, "mean_absolute_difference_in_changes_between_members_as_percent_of_their_mean_size": 14.3}, "PBEsol against r²SCAN": {"on_each_member's_sign": {"agree": 2, "disagree": 0}, "on_each_pair's_order": {"agree": 1, "disagree": 0}, "mean_difference": -0.05, "mean_absolute_difference_as_percent_of_the_mean_size": 0.0, "mean_absolute_difference_in_changes_between_members_as_percent_of_their_mean_size": 0.0}}}, {"quantity": "shift from the substrate's own line, of a surface atom that the species has changed, in eV", "methods_and_checks": ["Plane-wave PAW DFT in VASP 6.6.1, as the difference of total energies with and without a core hole, corrected on a surface for the hole's periodic images. Each functional takes the same structure, which r²SCAN+rVV10 in our DFT code relaxed, mostly from a learned potential's proposal. Each element's binding energies are tied to one measured line, so the functionals' agreement on their size shows little, and it's their changes between members that test them. The runs have a frozen core, and on our test molecules r²SCAN's 2p shifts of Al, Si, P and S were on average 6 to 7% larger than all-electron PySCF's, by up to 0.6 eV, and some metals' were off by as large a share or more. A small shift whose initial- and final-state parts nearly cancel can be off by a larger one. A member with unlike atoms of an element gives the sort that its note names. Unless the quantity names an element, that atom can be of another element from one member to the next, as the one that binds comes first. Outside metals each face has its own zero, its vacuum level, so a change of binding energy between faces includes that of their potentials, and spectra wouldn't show it as it stands. Members can differ in their site and coverage, and their own records have the known errors."], "members": [{"member": "Mo(NMe₂)₄", "note": "1s of surface O bonded to Si, and to Mo of the species; its sort is unchecked against measurements", "r²SCAN": -1.55, "HSE06": -1.53, "PBEsol": -1.46}, {"member": "Mo(NtBu)₂(NMe₂)₂", "note": "1s of surface O bonded to Si, and to Mo of the species; its sort is unchecked against measurements", "r²SCAN": -1.36, "HSE06": -1.35, "PBEsol": -1.29}], "agreement": {"margin": 0.1, "all methods": {"on_each_member's_sign": {"agree": 2, "disagree": 0}, "on_each_pair's_order": {"agree": 1, "disagree": 0}}, "HSE06 against r²SCAN": {"on_each_member's_sign": {"agree": 2, "disagree": 0}, "on_each_pair's_order": {"agree": 1, "disagree": 0}, "mean_difference": 0.015, "mean_absolute_difference_as_percent_of_the_mean_size": 1.0, "mean_absolute_difference_in_changes_between_members_as_percent_of_their_mean_size": 5.3}, "PBEsol against r²SCAN": {"on_each_member's_sign": {"agree": 2, "disagree": 0}, "on_each_pair's_order": {"agree": 1, "disagree": 0}, "mean_difference": 0.08, "mean_absolute_difference_as_percent_of_the_mean_size": 5.5, "mean_absolute_difference_in_changes_between_members_as_percent_of_their_mean_size": 10.5}}}]}